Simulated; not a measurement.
{"formula": "NaCuMnTe2", "space_group": "P3m1", "property": "effective masses", "method": {"name": "r²SCAN+rVV10 without spin–orbit coupling or phonons, as the bare bands' conductivity masses, averaged over each edge's carriers at 300 K", "program": "The DFT code and BoltzTraP2 26.3.1", "known_error": "We have no test on magnets, whose masses depend strongly on the functional."}, "notes": ["A carrier's mass is the harmonic mean over directions.", "The distance to the next band is the least at one k-point, among the states within 0.1 eV of the edge.", "The masses are averaged over magnetic domains.", "Spin–orbit coupling on its heavy atoms can change the masses markedly.", "The moments are held in their order, which a real crystal may have lost at 300 K. Another order, even of nearly the same energy, can halve or double a heavy mass.", "The remaining notes are on the crystal's structure and ground state.", "Without a U, the gap in r²SCAN+rVV10 of a compound with moments on an open d shell can be several times too narrow.", "With spin–orbit coupling a gap in r²SCAN+rVV10 is usually too narrow, so it needn't be nearer the real one than the gap without.", "r²SCAN+rVV10 can choose the wrong magnetic order, or give one to a crystal that really has none."], "caution": "Some of these results are doubtful; see the notes after them.", "structure": {"cell": {"a": 4.335, "c": 7.64}, "sites": [["Na", "1a", 0, 0, 0], ["Cu", "1b", "1/3", "2/3", 0.3699], ["Mn", "1c", "2/3", "1/3", 0.5885], ["Te", "1b", "1/3", "2/3", 0.7279], ["Te", "1c", "2/3", "1/3", 0.2447]], "relaxed_in": "r²SCAN+rVV10", "starting_structure": "a calculated one, made by putting other elements into a structure from the Materials Project or the Crystallography Open Database and relaxing it with the learned potential PET-OMat"}, "values": {"electron_mass_mₑ": 2.0, "electron_masses_by_direction_mₑ": {"in the ab plane": 1.6, "along c": 4.2}, "electron_density_of_states_mass_mₑ": 3.2, "effective_density_of_conduction_states_at_300_K_per_cm3": 1.4e+20, "distance_to_the_next_conduction_band_of_its_spin_eV": 0.0, "hole_mass_mₑ": 0.59, "hole_masses_by_direction_mₑ": {"in the ab plane": 0.41, "along c": 5.3}, "hole_density_of_states_mass_mₑ": 1.0, "effective_density_of_valence_states_at_300_K_per_cm3": 2.5e+19, "distance_to_the_next_valence_band_of_its_spin_eV": 0.02}, "ground_state": {"method": "r²SCAN+rVV10", "program": "dft", "energy_above_hull_meV_per_atom": 11, "magnetic_order": "antiferromagnetic"}, "notes_on_the_results": {"notes": ["The gap of these bands, 0.97 eV, is well under HSE06's, 1.81, but HSE06 can overstate the gaps of such compounds, so either may be the nearer.", "The magnetic cell is twice as large as the crystal's primitive cell. That folds the bands, so the next band can be the same one, brought from another wavevector.", "The remaining notes are on the crystal's structure and ground state.", "A non-collinear magnetic order, of which none was calculated, is likely to be lower.", "In its magnetic order, a distortion strains the crystal by up to 0.2% and shifts atoms by up to 0.02 Å, which is averaged out in the structure that is given."]}, "run_times": {"this_property": ["r²SCAN+rVV10 single point with band energies, 6 runs (10 atoms, 168 k-points, spin-polarised): from 37 s (bands at 70 k-points) to 95 s (bands at 290 k-points) on 16 vCPUs (Intel Xeon), summing to 6.8 min.", "BoltzTraP2, band interpolation and Boltzmann transport (10 atoms, 10 bands, 696 irreducible k-points): 32 s on 4 vCPUs (AMD EPYC).", "Together these used 1.8 vCPU-hours."]}}